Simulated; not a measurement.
{"series": "Knocking W, kicked with any ligands of its own, off W, along the normal", "what_changes": "the face and its ending, and with them the slab", "about": "These values are gathered from the members' own records, and the series may have further members that aren't given here. A pair of members is compared in the methods that have both. The methods disagree on it if two put it in opposite orders, each by more than any stated margin, and it's otherwise too close to tell if one is within that margin. Signs are counted likewise. A percentage is null where the mean size is within the margin. Agreement between methods doesn't show that they're right.", "quantities": [{"quantity": "the least kick that takes it off, in eV", "methods_and_checks": ["Molecular dynamics in r²SCAN in VASP, on few k-points, with each threshold found to within 3%. Where surfaces are compared, each has one site, chosen for its few bonds to the host, and beside a foreign atom if any is. It needn't be the easiest site. A group's atoms all get the same velocity, and the threshold for a recoil of just one of them could be quite different. A sample was searched again in other functionals. Three thresholds in r²SCAN were checked against electron-beam damage. A threshold's largest part is the energy to free an atom, which was checked by 24 elements' cohesive energies, without zero-point or spin–orbit terms. In r²SCAN those are a mean of 0.36 eV (6%) off, and the differences between elements 0.51 eV (25%), of which 94% have the right sign. The three thresholds meet the marks that were set beforehand, but those differences miss theirs, of 20%, so a comparison between elemental solids is rough."], "members": [{"member": "W(110), with half a layer of O in threefold hollows (2×1): W from atom 52, with 12 bonds to O and W", "note": "It probably has to squeeze past another atom.", "r²SCAN": 13.9}, {"member": "bare W(100): W from atom 48, with 9 bonds to W", "note": "Its own record lists doubts.", "r²SCAN": 8.55, "PBEsol": 9.88, "RPBE": 8.32}, {"member": "bare W(110): W from atom 48, with 10 bonds to W", "r²SCAN": 10.7}, {"member": "bare W(211): W from atom 56, with 8 bonds to W", "r²SCAN": 10.3}]}, {"quantity": "the frozen removal energy, in eV", "methods_and_checks": ["In VASP, on few k-points. The energy to take the kicked atoms far away with every atom frozen, theirs and the slab's, as single points on the r²SCAN structure. The slab and the free atoms are each neutral, and each the lowest that a few starting spins led to. The other methods start from r²SCAN's electronic states, and only rVV10 has long-range dispersion. Nothing relaxes, so it's more than a desorption energy. It can't be measured."], "members": [{"member": "W(110), with half a layer of O in threefold hollows (2×1): W from atom 52, with 12 bonds to O and W", "r²SCAN": 11.38, "r²SCAN+rVV10": 11.8, "PBEsol": 12.62, "RPBE": 10.36}, {"member": "bare W(100): W from atom 48, with 9 bonds to W", "note": "Its own record lists doubts.", "r²SCAN": 7.83, "r²SCAN+rVV10": 8.21, "PBEsol": 9.19, "RPBE": 7.39}, {"member": "bare W(110): W from atom 48, with 10 bonds to W", "r²SCAN": 10.13, "r²SCAN+rVV10": 10.52, "PBEsol": 11.37, "RPBE": 9.48}, {"member": "bare W(211): W from atom 56, with 8 bonds to W", "r²SCAN": 9.61, "r²SCAN+rVV10": 9.97, "PBEsol": 10.81, "RPBE": 9.02}], "agreement": {"margin": 0.1, "all methods": {"on_each_member's_sign": {"agree": 4, "disagree": 0}, "on_each_pair's_order": {"agree": 6, "disagree": 0}}, "r²SCAN+rVV10 against r²SCAN": {"on_each_member's_sign": {"agree": 4, "disagree": 0}, "on_each_pair's_order": {"agree": 6, "disagree": 0}, "mean_difference": 0.388, "mean_absolute_difference_as_percent_of_the_mean_size": 4.0, "mean_absolute_difference_in_changes_between_members_as_percent_of_their_mean_size": 1.7}, "PBEsol against r²SCAN": {"on_each_member's_sign": {"agree": 4, "disagree": 0}, "on_each_pair's_order": {"agree": 6, "disagree": 0}, "mean_difference": 1.26, "mean_absolute_difference_as_percent_of_the_mean_size": 12.9, "mean_absolute_difference_in_changes_between_members_as_percent_of_their_mean_size": 4.3}, "RPBE against r²SCAN": {"on_each_member's_sign": {"agree": 4, "disagree": 0}, "on_each_pair's_order": {"agree": 6, "disagree": 0}, "mean_difference": -0.675, "mean_absolute_difference_as_percent_of_the_mean_size": 6.9, "mean_absolute_difference_in_changes_between_members_as_percent_of_their_mean_size": 16.1}}}]}